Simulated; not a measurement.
{"formula": "Sr2Ir", "space_group": "C2/m", "property": "orbital make-up of the electronic states", "method": {"name": "r²SCAN, with Löwdin's projections of the states", "program": "our DFT code", "known_error": "In our tests on 61 crystals, our DFT code and VASP agreed within 0.05 eV on a centre and 1 point on a share nine times in ten, but another choice of orbitals often changes a share by 10 to 60% of itself, and typically moves a centre by 0.1 eV, or by 0.3 for an early metal's d and 0.7 for a metal's p."}, "notes": ["Our DFT code projects the states on free atoms' orbitals, made orthogonal by Löwdin's method, and our own script averages over energy, so counts and shares are approximate.", "A shell's centre is the mean energy of the middle 80% of its filled states, over all its element's atoms, and its marks are the means around their 10% and 90% points. Its count includes its share of the bonds, so a formally empty shell has one too.", "Energies are from the Fermi level, and states are counted down to −12 eV. A shell may have gaps between its marks, so its centre is a mean and needn't be a level. Weight in a distant band can pull a mark far out, and the centre too.", "Densities of states are of both spins, and are converged to about 5%, except beside narrow peaks and in dips. Those at the Fermi level are averaged over about 0.1 eV, so beside a steep edge they take in its tail.", "The rest of the states lies in shells that aren't named, such as most elements' outer s, or in no orbital, as between the atoms. Most metals' empty p shells aren't projected on, so their neighbours' counts and shares take in part of that weight.", "The empty d shell of Sr is projected on for the shares, and not for the counts.", "The d shell of Sr is wide enough to take in part of the neighbours' states, so its weight at the Fermi level can be too high.", "These states are calculated without spin–orbit coupling, which would split Ir 5d."], "values": {"filled_shells": {"Ir 5d": {"electrons_per_atom": 8.7, "centre_eV": -1.71, "lower_mark_eV": -2.8, "upper_mark_eV": -0.5}}, "states_at_the_fermi_level_per_eV_per_atom": 0.51, "mean_states_per_eV_per_atom_in_ranges_from_the_fermi_level": {"−1.5 to 0 eV": 1.3, "−0.3 to 0 eV": 0.61, "0 to 0.3 eV": 0.5, "0 to 1.5 eV": 0.63}, "shares_at_the_fermi_level_percent": {"Sr 4d": 44, "Ir 5d": 32, "the rest": 24}, "states_at_the_fermi_level_per_eV_per_atom_of_its_element": {"Sr 4d": 0.34, "Ir 5d": 0.49}}, "structure": {"cell": {"a": 11.898, "b": 4.542, "c": 8.512, "beta": 123.93}, "sites": [["Sr", "4i", 0.0846, 0, 0.3741], ["Sr", "4i", 0.3071, 0, 0.9028], ["Ir", "4i", 0.3821, 0, 0.3473]], "relaxed_in": "r²SCAN", "starting_structure": "a calculated one from the Alexandria database"}, "ground_state": {"method": "r²SCAN", "program": "our DFT code", "energy_above_hull_meV_per_atom": 106, "magnetic_order": "none"}, "notes_on_the_results": {"notes": ["Within 1.5 eV of the Fermi level the density of states, per eV and atom and averaged over about 0.1 eV, is highest (2.40) at −1.35 eV. It stays above half of that from −1.48 to −0.38 eV. Within 1.5 eV of the Fermi level it is lowest (0.45) at +0.40 eV."]}, "run_times": {"this_property": ["Our DFT code, r²SCAN single point with density of states, 2 runs (6 atoms, 9×9×9 k-mesh, 17×17×17 k-mesh for the density of states): 43 to 84 s each on 16 vCPUs.", "Of these, the runs added for the analysis of the shells (methods run: r²SCAN) used 22 vCPU-minutes.", "Of these, the runs added for the analysis of the Fermi level (methods run: r²SCAN) used 11 vCPU-minutes.", "A calculation may also rest on runs that weren't added for it."]}}